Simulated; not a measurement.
{"formula": "KNbO3", "space_group": "Pm-3m", "property": "the elastic constants, and the bulk, shear and Young's moduli", "method": {"name": "small strains, starting from the crystal as relaxed in revPBE", "program": "our DFT code", "run_in": "revPBE", "as_run": ["Our DFT code strained the relaxed crystal, in revPBE."], "in_general": "The cell is strained slightly along each independent direction, its atoms are relaxed, and the elastic constants are read from the stresses, in the ground state's own method and magnetic order. The moduli are Hill's means for a dense polycrystal at 0 K. They say how a perfect crystal gives at first, and nothing of when it yields or breaks. Our DFT code, VASP or ABINIT gives the forces and stresses, and our own scripts fit the constants to them. Outside our DFT code they also relax the atoms, and they correct VASP's stress for its cutoff."}, "notes": ["Our DFT code strained the relaxed crystal, in revPBE."], "values": {"bulk_modulus_in_GPa": 166, "shear_modulus_in_GPa": 110, "Young's_modulus_in_GPa": 270}, "structure": {"cell": {"a": 4.05}, "sites": [["K", "1a", 0, 0, 0], ["Nb", "1b", 0.5, 0.5, 0.5], ["O", "3c", 0, 0.5, 0.5]], "relaxed_in": "revPBE", "starting_structure": "a calculated one from the Materials Project"}, "notes_on_the_results": {"notes": ["Elastic constants in GPa (atoms relaxed under strains of about 1%): C₁₁ = 357, C₁₂ = 70.1, C₄₄ = 92.1.", "A polycrystal, by Hill's mean: bulk modulus 166 GPa, shear modulus 110 GPa, Young's modulus 270 GPa, Poisson's ratio 0.23."]}, "run_times": {"this_calculation": ["Our DFT code, revPBE relaxation in a fixed cell for the elastic constants, 2 runs (5 atoms, 256 k-points, 1 step): 2 s each on 4 vCPUs (Intel Xeon)."]}}